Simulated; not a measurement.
{"formula": "WSe2", "space_group": "P6_3/mmc", "property": "a dopant's or impurity's charge states, levels and formation energy", "of": {"defect": "Ga on W's site"}, "series": ["Guests on W's site in WSe2 (P6_3/mmc)", "Ga on W's site in different crystals"], "results": {"r²SCAN+rVV10": {"method": {"name": "r²SCAN+rVV10 supercell at one k-point, searched from several starting structures in PBEsol, corrected for its size, and set against HSE06's band edges, with the energies of the states that are stable or nearly so from a larger supercell of 114 atoms at four k-points", "program": "VASP 6.6.1 for the supercells and the alignment of the band edges, and our DFT code for the host's permittivities, gap in HSE06 and competing phases, with our own scripts for the search, the relaxations and the size correction", "known_error": "As it's run here, 23 levels of single acceptors were 0.20 eV from measured ones on average, or 48% of their mean depth, and mostly too deep. It gave no value for 1 more, which may be the harder ones. The tests of the method as it's run here weren't blind: the calculation, and our rules for which values count, were refined after results on those cases had been seen, though nothing was fitted to them. With earlier builds and no larger supercell, a blind test missed our pass mark on 15 acceptors, whose depths were 0.20 eV from measured ones on average (75% of the mean depth), and mostly too large. Formation energies were checked only for 8 interstitial 3d metals in Si, and were 0.43 eV (16%) from measured ones on average, and mostly too low.", "formation_energies": "They are VASP's, all raised by 0.02 eV, which is our DFT code's difference from it on single points at a charge of −1, each with its own elements. That is because VASP's PAW files here are lighter."}, "values": {"host_band_gap_in_HSE06_eV": 1.5, "stable_charges": [0, -1, -2, -3], "transition_levels": [{"charges": "0/-1", "above_valence_band_eV": 0.56, "below_conduction_band_eV": 0.94}, {"charges": "-1/-2", "above_valence_band_eV": 0.95, "below_conduction_band_eV": 0.55}, {"charges": "-2/-3", "above_valence_band_eV": 1.31, "below_conduction_band_eV": 0.19}], "formation_energy_with_fermi_level_at_valence_band_top_eV": {"+1": 3.69, "0": 3.53, "-1": 4.09, "-2": 5.05, "-3": 6.36}, "formation_energy_with_fermi_level_in_mid_gap_eV": 3.34, "growth_for_these_energies": {"favours_the_defect": "most", "chemical_potentials_from_elements_at_0_K_eV": {"Ga": -1.74, "W": -1.83}, "in_equilibrium_with": ["elemental Se", "solid Ga₂Se₃ from the Materials Project"]}, "unpaired_electrons": {"0": 1, "-1": null, "-2": 1, "-3": 0}, "capture_of_a_carrier": {"check_of_the_relaxation_energy": {"method": "r²SCAN+rVV10 in VASP, on its own structures, corrected for each cell's size", "in_the_first_supercell_at_one_k_point_eV": 0.08, "in_114_atoms_with_four_k_points_eV": 0.05}, "charge_before": 0, "captures": "electron", "zero_phonon_line_eV": 0.94, "relaxation_energy_eV": 0.08, "mean_phonon_energy_meV": null, "huang_rhys_factor": null, "classical_barrier_to_nonradiative_capture_eV": null, "emission_peak_if_radiative_eV": 0.86, "emission_width_at_300_K_eV": 0.15}}, "bader_charges": {"method": "Bader's partition of r²SCAN+rVV10's density in our DFT code, on VASP's structures and spins, in units of e. They are usually much smaller than formal charges.", "by_the_cell's_charge": {"0": {"guest": 1.07, "atom_that_it_replaces": 1.18, "nearest_neighbours": [{"element": "Se", "count": 6, "mean_charge": -0.62, "in_the_perfect_crystal": -0.59}]}, "−1": {"guest": 1.08, "atom_that_it_replaces": 1.18, "nearest_neighbours": [{"element": "Se", "count": 6, "mean_charge": -0.65, "in_the_perfect_crystal": -0.59}]}, "−2": {"guest": 1.1, "atom_that_it_replaces": 1.18, "nearest_neighbours": [{"element": "Se", "count": 6, "mean_charge": -0.69, "in_the_perfect_crystal": -0.59}]}, "−3": {"guest": 1.1, "atom_that_it_replaces": 1.18, "nearest_neighbours": [{"element": "Se", "count": 6, "mean_charge": -0.71, "in_the_perfect_crystal": -0.59}]}}}, "second_code": {"method": "Our DFT code repeated the stable states in r²SCAN+rVV10 as single points on VASP's structures and spins, with its own PAW files and its own energies of the elements. It then searched each for a lower electronic state, with the spin free and the atoms held. The structures, the band edges, any change in a larger supercell and any hydrogen-like estimate are taken from the first calculation, so those aren't checked.", "levels_above_valence_band": {"(0/−1)": {"VASP_eV": 0.56, "dft_eV": 0.56, "difference_as_percent_of_the_gap": 0.2}, "(−1/−2)": {"VASP_eV": 0.95, "dft_eV": 0.97, "difference_as_percent_of_the_gap": 0.8}, "(−2/−3)": {"VASP_eV": 1.31, "dft_eV": 1.33, "difference_as_percent_of_the_gap": 1.1}}, "formation_energy_from_the_elements_in_mid_gap": {"VASP_eV": 3.42, "dft_eV": 3.44, "difference_as_percent": 0.5}, "search_by_charge": {"0": "It found no state more than 0.05 eV lower.", "−1": "It found no state more than 0.05 eV lower.", "−2": "It found no state more than 0.05 eV lower.", "−3": "It found no state more than 0.05 eV lower."}}, "g0w0": {"method": "Our DFT code ran G₀W₀ from r²SCAN, without spin–orbit coupling, on the host's own cell, with a k-mesh of 5×5×2, and on the defect's closed shells, with the supercell's 54 sites and one k-point. A closed shell's quasiparticle gives the level with the atoms held, and our own code corrects that for the cell's size, taking its charge as a point. It also adds the change that treating the layers as dielectric slabs makes to r²SCAN+rVV10's level in that cell. VASP's energy of the relaxation that follows is added where an electron leaves, and subtracted where one arrives. A level that takes several electrons at once is the mean of its steps. These levels weren't converged in the cell's size or checked against measurements, and a d or f level can depend strongly on the functional from which G₀W₀ starts.", "host's_gap_eV": 1.48, "levels": {"(−2/−3)": {"r²SCAN+rVV10's_level_as_percent_of_HSE06's_gap": 87, "doubt": "Our DFT code warned of this quasiparticle, or it mixes several of r²SCAN's orbitals.", "G₀W₀'s_level_above_its_valence_band_eV": 1.5, "as_percent_of_its_gap": 101, "steps": [{"from_charge": -3, "to_charge": -2, "G₀W₀'s_level_with_the_atoms_held_eV": 1.61, "r²SCAN+rVV10's_relaxation_energy_eV": 0.06, "change_in_a_larger_supercell_eV": -0.18}]}}}}, "HSE06": {"method": {"name": "HSE06 supercell at one k-point, with the atoms relaxed from where r²SCAN+rVV10 left them after a search in PBEsol, and corrected for its size, with r²SCAN+rVV10's changes of energy in a larger supercell of 114 atoms at four k-points", "program": "Our DFT code, after the semilocal runs in VASP 6.6.1, with our own scripts for the search, the relaxations and the size correction", "known_error": "As it's run here, 22 levels of single acceptors were 0.12 eV from measured ones on average, or 29% of their mean depth. It gave no value for 2 more, which may be the harder ones. The tests of the method as it's run here weren't blind: the calculation, and our rules for which values count, were refined after results on those cases had been seen, though nothing was fitted to them."}, "values": {"host_band_gap_eV": 1.51, "stable_charges": [0, -1, -2, -3], "transition_levels": [{"charges": "0/-1", "above_valence_band_eV": 0.5, "below_conduction_band_eV": 1.02}, {"charges": "-1/-2", "above_valence_band_eV": 0.9, "below_conduction_band_eV": 0.62}, {"charges": "-2/-3", "above_valence_band_eV": 1.28, "below_conduction_band_eV": 0.23}], "capture_of_a_carrier": {"check_of_the_relaxation_energy": {"method": "r²SCAN+rVV10 in VASP, on its own structures, corrected for each cell's size", "in_the_first_supercell_at_one_k_point_eV": 0.08, "in_114_atoms_with_four_k_points_eV": 0.05}, "charge_before": 0, "captures": "electron", "zero_phonon_line_eV": 1.02, "relaxation_energy_eV": 0.07, "mean_phonon_energy_meV": null, "huang_rhys_factor": null, "classical_barrier_to_nonradiative_capture_eV": null, "emission_peak_if_radiative_eV": 0.94, "emission_width_at_300_K_eV": 0.14}}}, "DD-RSH-CAM": {"method": {"name": "DD-RSH-CAM supercell at one k-point, with the atoms relaxed from where r²SCAN+rVV10 left them after a search in PBEsol, and corrected for its size, with r²SCAN+rVV10's changes of energy in a larger supercell of 114 atoms at four k-points", "program": "Our DFT code, after the semilocal runs in VASP 6.6.1, with our own scripts for the search, the relaxations and the size correction", "known_error": "As it's run here, 20 levels of single acceptors were 0.53 eV from measured ones on average, or 122% of their mean depth, and mostly too deep. We count that as a miss. It gave no value for 4 more, which may be the harder ones. The tests of the method as it's run here weren't blind: the calculation, and our rules for which values count, were refined after results on those cases had been seen, though nothing was fitted to them."}, "values": {"host_band_gap_eV": 1.51, "stable_charges": [0, -1, -2, -3], "transition_levels": [{"charges": "0/-1", "above_valence_band_eV": 0.52, "below_conduction_band_eV": 0.99}, {"charges": "-1/-2", "above_valence_band_eV": 0.92, "below_conduction_band_eV": 0.59}, {"charges": "-2/-3", "above_valence_band_eV": 1.29, "below_conduction_band_eV": 0.22}], "capture_of_a_carrier": {"check_of_the_relaxation_energy": {"method": "r²SCAN+rVV10 in VASP, on its own structures, corrected for each cell's size", "in_the_first_supercell_at_one_k_point_eV": 0.08, "in_114_atoms_with_four_k_points_eV": 0.05}, "charge_before": 0, "captures": "electron", "zero_phonon_line_eV": 0.99, "relaxation_energy_eV": 0.07, "mean_phonon_energy_meV": null, "huang_rhys_factor": null, "classical_barrier_to_nonradiative_capture_eV": null, "emission_peak_if_radiative_eV": 0.92, "emission_width_at_300_K_eV": 0.14}}}}, "agreement": "The functionals r²SCAN+rVV10, HSE06 and DD-RSH-CAM agree that this defect can turn negative (an acceptor level), and that it is stable at a charge of 0, −1, −2 and −3. A level counts here however deep it is, and needn't dope the crystal. Of the levels that can be compared, (0/−1) differs most: r²SCAN+rVV10, HSE06 and DD-RSH-CAM put it 37%, 33% and 34% of the way up their gaps, and differ by 4% of the gap. These results aren't independent: the hybrids start from r²SCAN+rVV10's structures and spins, or from each other's, and try no other charge, and r²SCAN+rVV10 takes HSE06's band edges.", "formation_energy_from_the_elements_in_mid_gap": {"about": "The guest comes from its element at 0 K, and any atom that it replaces returns to its own, so no compound limits their chemical potentials. The Fermi level is in the middle of HSE06's gap, and each method has its own lowest charge there. The elements have r²SCAN's structures and magnetic orders in each method, but for weak moments and moves worth under 0.05 eV, and any change that r²SCAN found in a larger supercell is added in each. Unless it's noted otherwise, the r²SCAN and rev-vdW-DF2 values are VASP's, shifted by our DFT code's difference from it on single points in r²SCAN. The HSE06 value comes from the same code and supercells as its levels, with no dispersion forces. The rev-vdW-DF2 value comes from single points in VASP on r²SCAN's structures and spins, at each charge within 0.5 eV of the lowest in r²SCAN. HSE06's and rev-vdW-DF2's formation energies haven't been checked against measurements. HSE06's value rests on elemental W, and a hybrid is poorly suited to a metal with partly filled d bands.", "r²SCAN+rVV10": {"program": "VASP, shifted towards our DFT code", "charge": -1, "energy_eV": 3.44}, "HSE06": {"program": "our DFT code", "charge": -1, "energy_eV": 3.58, "by_charge_with_fermi_level_at_valence_band_top_eV": {"0": 3.84, "−1": 4.34, "−2": 5.24, "−3": 6.52}}, "rev-vdW-DF2": {"program": "VASP, shifted towards our DFT code", "charge": -1, "energy_eV": 3.46}, "agreement": {"on_the_sign": "they agree", "spread_eV": 0.14, "spread_as_percent_of_the_mean_size": 4}}, "explaining_quantities": {"about": "These are for the first supercell, and the charges that came out stable, except those whose energy is only an estimate. Each functional relaxes from the last one's structure, and stops once it's predicted to gain under 8 meV more (16 in r²SCAN, after its first step), so distances may be a few hundredths of an Å off its own minimum, or still the last one's. One k-point can split bonds that should be equal, by as much as 6% for a soft centre in a narrow gap, and so a splitting of that size doesn't show a real distortion. A guest's move off its site may be false too. Orbitals are Kohn–Sham ones at the supercell's one k-point, which misses the band edges, and count from that functional's own valence-band top with no correction for the cell's charge, so they aren't transition levels. The nearest atoms needn't all be bonded.", "host_band_edges_on_r²SCAN+rVV10's_structure_with_the_mean_potentials_aligned": {"r²SCAN+rVV10": {"valence_band_top_eV": 0.0, "conduction_band_bottom_eV": 1.12}, "HSE06": {"valence_band_top_eV": -0.2, "conduction_band_bottom_eV": 1.3}}, "host_static_permittivity_in_r²SCAN_principal_values": [6.3, 14.6, 14.6], "r²SCAN+rVV10": {"moments_and_shares": "within VASP's atomic spheres", "nearest_atoms_of_the_replaced_atom_Å": {"Se": [2.52, 2.52, 2.53, 2.53, 2.53, 2.53]}, "by_charge": {"0": {"no_atom_moved_in_this_functional": true, "nearest_atoms_Å": {"Se": [2.55, 2.56, 2.57, 2.57, 2.6, 2.6]}, "guest_off_its_site_Å": 0.08, "largest_move_of_a_host_atom_Å": 0.17, "the_cell's_moment_μB": 1, "moment_on_the_guest_μB": 0.0, "highest_filled_orbital": {"eV": -0.01, "percent_on_the_guest": 1}, "lowest_empty_orbital": {"eV": 0.28, "percent_on_the_guest": 1}}, "-1": {"is_settled": false, "no_atom_moved_in_this_functional": true, "nearest_atoms_Å": {"Se": [2.55, 2.55, 2.56, 2.56, 2.58, 2.58]}, "guest_off_its_site_Å": 0.07, "largest_move_of_a_host_atom_Å": 0.14, "the_cell's_moment_μB": 2, "moment_on_the_guest_μB": 0.01, "highest_filled_orbital": {"eV": 0.36, "percent_on_the_guest": 2}, "lowest_empty_orbital": {"eV": 0.72, "percent_on_the_guest": 1}}, "-2": {"no_atom_moved_in_this_functional": true, "nearest_atoms_Å": {"Se": [2.52, 2.53, 2.55, 2.55, 2.59, 2.59]}, "guest_off_its_site_Å": 0.08, "largest_move_of_a_host_atom_Å": 0.14, "the_cell's_moment_μB": 1, "moment_on_the_guest_μB": 0.01, "highest_filled_orbital": {"eV": 0.8, "percent_on_the_guest": 1}, "lowest_empty_orbital": {"eV": 1.08, "percent_on_the_guest": 1}}, "-3": {"no_atom_moved_in_this_functional": true, "nearest_atoms_Å": {"Se": [2.53, 2.54, 2.55, 2.55, 2.57, 2.57]}, "guest_off_its_site_Å": 0.07, "largest_move_of_a_host_atom_Å": 0.13, "the_cell's_moment_μB": 0, "highest_filled_orbital": {"eV": 1.02, "percent_on_the_guest": 1}, "lowest_empty_orbital": {"eV": 1.48, "percent_on_the_guest": 0}}}}, "HSE06": {"moments_and_shares": "Hirshfeld's and Voronoi's, in our DFT code", "nearest_atoms_of_the_replaced_atom_Å": {"Se": [2.52, 2.52, 2.52, 2.52, 2.52, 2.52]}, "by_charge": {"0": {"nearest_atoms_Å": {"Se": [2.54, 2.54, 2.55, 2.56, 2.59, 2.6]}, "guest_off_its_site_Å": 0.08, "largest_move_of_a_host_atom_Å": 0.18, "the_cell's_moment_μB": 1, "moment_on_the_guest_μB": 0.02, "highest_filled_orbital": {"eV": -0.11, "percent_on_the_guest": 2}, "lowest_empty_orbital": {"eV": 0.64, "percent_on_the_guest": 3}}, "-1": {"no_atom_moved_in_this_functional": true, "nearest_atoms_Å": {"Se": [2.54, 2.54, 2.55, 2.55, 2.58, 2.58]}, "guest_off_its_site_Å": 0.07, "largest_move_of_a_host_atom_Å": 0.14, "the_cell's_moment_μB": 2, "moment_on_the_guest_μB": 0.04, "highest_filled_orbital": {"eV": 0.33, "percent_on_the_guest": 3}, "lowest_empty_orbital": {"eV": 1.11, "percent_on_the_guest": 3}}, "-2": {"nearest_atoms_Å": {"Se": [2.51, 2.51, 2.54, 2.54, 2.58, 2.59]}, "guest_off_its_site_Å": 0.08, "largest_move_of_a_host_atom_Å": 0.14, "the_cell's_moment_μB": 1, "moment_on_the_guest_μB": 0.02, "highest_filled_orbital": {"eV": 0.81, "percent_on_the_guest": 3}, "lowest_empty_orbital": {"eV": 1.53, "percent_on_the_guest": 3}}, "-3": {"nearest_atoms_Å": {"Se": [2.52, 2.53, 2.53, 2.54, 2.55, 2.55]}, "guest_off_its_site_Å": 0.06, "largest_move_of_a_host_atom_Å": 0.12, "the_cell's_moment_μB": 0, "highest_filled_orbital": {"eV": 1.14, "percent_on_the_guest": 3}, "lowest_empty_orbital": {"eV": 1.87, "percent_on_the_guest": 0}}}}, "DD-RSH-CAM": {"moments_and_shares": "Hirshfeld's and Voronoi's, in our DFT code", "nearest_atoms_of_the_replaced_atom_Å": {"Se": [2.52, 2.52, 2.52, 2.52, 2.52, 2.52]}, "by_charge": {"0": {"nearest_atoms_Å": {"Se": [2.55, 2.55, 2.56, 2.56, 2.6, 2.6]}, "guest_off_its_site_Å": 0.08, "largest_move_of_a_host_atom_Å": 0.17, "the_cell's_moment_μB": 1, "moment_on_the_guest_μB": 0.02, "highest_filled_orbital": {"eV": -0.08, "percent_on_the_guest": 2}, "lowest_empty_orbital": {"eV": 0.66, "percent_on_the_guest": 2}}, "-1": {"no_atom_moved_in_this_functional": true, "nearest_atoms_Å": {"Se": [2.54, 2.54, 2.55, 2.55, 2.58, 2.58]}, "guest_off_its_site_Å": 0.07, "largest_move_of_a_host_atom_Å": 0.14, "the_cell's_moment_μB": 2, "moment_on_the_guest_μB": 0.04, "highest_filled_orbital": {"eV": 0.33, "percent_on_the_guest": 3}, "lowest_empty_orbital": {"eV": 1.11, "percent_on_the_guest": 3}}, "-2": {"nearest_atoms_Å": {"Se": [2.52, 2.52, 2.54, 2.55, 2.59, 2.59]}, "guest_off_its_site_Å": 0.08, "largest_move_of_a_host_atom_Å": 0.14, "the_cell's_moment_μB": 1, "moment_on_the_guest_μB": 0.02, "highest_filled_orbital": {"eV": 0.79, "percent_on_the_guest": 3}, "lowest_empty_orbital": {"eV": 1.51, "percent_on_the_guest": 2}}, "-3": {"nearest_atoms_Å": {"Se": [2.53, 2.53, 2.54, 2.54, 2.56, 2.56]}, "guest_off_its_site_Å": 0.06, "largest_move_of_a_host_atom_Å": 0.12, "the_cell's_moment_μB": 0, "highest_filled_orbital": {"eV": 1.09, "percent_on_the_guest": 2}, "lowest_empty_orbital": {"eV": 1.89, "percent_on_the_guest": 0}}}}}, "structure": {"host": {"relaxed_in": "r²SCAN+rVV10", "relaxed_by": "our DFT code", "cell": {"a": 3.3, "c": 13.151}, "sites": [["W", "2c", "1/3", "2/3", 0.25], ["Se", "4f", "1/3", "2/3", 0.6234]], "starting_structure": "a measured one from the Crystallography Open Database"}, "defect_in_r²SCAN+rVV10": {"supercell_vectors_Å": [[9.9, 0.0, 0.0], [4.95, 8.574, 0.0], [0.0, 0.0, 13.151]], "the_16_nearest_atoms_from_the_guest_by_charge_Å": {"0": [["Se", -0.09, 1.96, 1.63], ["Se", -0.09, 1.96, -1.64], ["Se", 1.66, -1.07, 1.63], ["Se", 1.66, -1.07, -1.64], ["Se", -1.76, -1.03, 1.62], ["Se", -1.76, -1.03, -1.63], ["W", 3.34, -0.08, 0.0], ["W", 1.6, 2.93, 0.0], ["W", -1.77, 2.97, 0.0], ["W", -3.46, -0.06, 0.0], ["W", 1.7, -3.04, -0.01], ["W", -1.79, -2.99, -0.01], ["Se", 3.22, 1.86, 1.63], ["Se", 3.22, 1.86, -1.64], ["Se", -3.34, 1.86, 1.64], ["Se", -0.06, -3.83, 1.64]], "-1, not settled": [["Se", -0.06, 1.95, 1.63], ["Se", -0.06, 1.95, -1.64], ["Se", 1.66, -1.05, 1.63], ["Se", 1.66, -1.05, -1.63], ["Se", -1.74, -1.02, 1.62], ["Se", -1.74, -1.02, -1.62], ["W", 1.61, 2.95, 0.0], ["W", 3.37, -0.11, 0.0], ["W", -1.74, 2.93, 0.0], ["W", 1.68, -3.0, 0.0], ["W", -3.46, -0.07, 0.0], ["W", -1.77, -2.99, 0.0], ["Se", 3.22, 1.84, 1.63], ["Se", 3.22, 1.84, -1.63], ["Se", -3.34, 1.86, 1.64], ["Se", -3.34, 1.86, -1.65]], "-2": [["Se", -0.08, 1.93, 1.63], ["Se", -0.08, 1.93, -1.63], ["Se", 1.65, -1.05, -1.64], ["Se", 1.65, -1.05, 1.63], ["Se", -1.75, -1.02, 1.61], ["Se", -1.75, -1.02, -1.62], ["W", 3.32, -0.05, 0.0], ["W", 1.61, 2.92, 0.0], ["W", -1.76, 2.92, -0.01], ["W", 1.7, -2.98, 0.0], ["W", -3.46, -0.03, -0.01], ["W", -1.81, -2.99, 0.0], ["Se", 3.22, 1.87, 1.64], ["Se", 3.22, 1.87, -1.65], ["Se", -0.05, -3.82, 1.63], ["Se", -0.05, -3.82, -1.64]], "-3": [["Se", -0.06, 1.94, 1.63], ["Se", 1.65, -1.04, -1.62], ["Se", -0.06, 1.95, -1.64], ["Se", 1.66, -1.04, 1.63], ["Se", -1.73, -1.01, -1.61], ["Se", -1.72, -1.02, 1.61], ["W", 1.6, 2.94, 0.0], ["W", 3.37, -0.1, 0.0], ["W", -1.72, 2.91, 0.0], ["W", 1.67, -2.97, 0.0], ["W", -3.47, -0.06, 0.0], ["W", -1.76, -3.0, 0.0], ["Se", 3.22, 1.85, 1.63], ["Se", 3.22, 1.85, -1.63], ["Se", -3.34, 1.87, 1.64], ["Se", -3.34, 1.87, -1.65]]}}}, "notes": {"on all the methods": ["Charges from +1 to −3 were calculated, in a supercell of 54 atoms whose images lie 9.9 Å apart. There, at one mean-value k-point, away from Γ, VASP relaxed 57 defect structures with PBEsol, and then, with r²SCAN+rVV10, the best at each charge that the defect held. A relaxation stops, often at its first step in the second functional, once it is predicted to gain under 4 meV more in the first or 8 meV in the second (16 after its first step), and that gain is counted. One that runs out of steps may have up to 50 meV left. The size correction (after Kumagai and Oba) uses a static permittivity of 6.4 to 14.6 by axis. That correction takes the crystal as uniform, and served for the search's comparisons of sites, structures and spins in PBEsol and r²SCAN+rVV10, and for relaxation energies. For the formation energies and levels it was then replaced, in each functional and supercell, by a like correction for a Gaussian charge in a stack of dielectric slabs, one for each layer, with 0.7 Å of vacuum between them and the same overall permittivities. That includes a dipole across the nearest gap between layers, whose size was matched to the far atoms' potentials. None of the tests against measurements used the slabs. Of the structures in PBEsol, 36 began from random distortions, at charges of +1, 0, −1, −2 and −3. Where PBEsol left other forms near the best there, the lowest few were relaxed in r²SCAN+rVV10 too. That stage found no clearly lower state that is counted. Since the first supercell's size can decide between close structures, one more of them, at a charge of 0, was relaxed in r²SCAN+rVV10 in a larger one too. No clearly lower state came of that.", "Only the nearest neighbours are listed, so longer bonds may be left out.", "Every value leaves out spin–orbit coupling, which in r²SCAN+rVV10 narrows the host's gap by 0.08 eV (7%).", "The host was relaxed with its symmetry kept. On a coarser k-mesh that both codes took, VASP's gap with the supercell's PAW files differs from our DFT code's in HSE06 by +0.019 eV (+1.3%), and in DD-RSH-CAM by +0.040 eV (+2.7%).", "DD-RSH-CAM's share of exact exchange comes from the electronic permittivity in r²SCAN, and wasn't made self-consistent. Fitted to the screening in the random-phase approximation on r²SCAN's bands, its inverse range is 1.36 Å⁻¹.", "The search can still miss a lower structure. In 91 settled defects of a random sample, twelve further random starting structures at each charge that they held lowered the least energy at some Fermi level by over 0.1 eV in 11, in r²SCAN's first supercell. The median of those falls was 0.4 eV (17% of the gap), and the largest 1.9 eV. Counting unstable charges too, 27 of 424 states fell by over 0.1 eV. This record's values include no such further random structures.", "To scale any error here, 0.1 eV is 6.7% of this crystal's gap in HSE06. The tests and other runs of ours that the methods' notes cite mostly used earlier builds of the programs."], "on r²SCAN+rVV10": ["Aligned by the mean electrostatic potential, HSE06's valence-band top lies 0.20 eV below r²SCAN+rVV10's, and its conduction-band bottom 0.18 eV above r²SCAN+rVV10's, whose gap is 1.12 eV with the supercell's settings. Unless it is said below, a deep level stays put while those edges move, so its depth changes by that edge's shift.", "With r²SCAN+rVV10, VASP also relaxed the states that are stable or nearly so in a larger supercell, of 114 atoms whose images lie 14.4 Å apart, and corrected them likewise. That changed their energies by +0.45 eV at +1, +0.09 eV at 0, +0.08 eV at −1, −0.03 eV at −2 and −0.21 eV at −3. In that cell they and the perfect crystal were last relaxed with four k-points in place of one, which by itself changed their energies by up to 0.03 eV. The results include those changes, while the structures and the relaxation that follows a capture are the first cell's. Any other charge takes the change of the nearest one that was repeated. Counting from the valence-band top, the first cell alone gave (+1/0) at 0.20 eV; (0/−1) at 0.57 eV; (−1/−2) at 1.07 eV; (−2/−3) at 1.49 eV. A still larger cell might move (−1/−2) and (−2/−3) by up to as much again, either way.", "No positive state was found to be stable in the gap (though the crossing (+1/0) lies only 0.15 eV inside the valence band).", "At a charge of −1, with two unpaired electrons and 77% of the atoms' spin on five W, it has 6 Se at 2.55 to 2.58 Å, where W had 6 Se at 2.53 Å. At a charge of 0, with one unpaired electron and 76% of the atoms' spin on three W, it has 6 Se at 2.55 to 2.60 Å, where W had 6 Se at 2.53 Å. At a charge of −2, with one unpaired electron and 55% of the atoms' spin on two W, it has 6 Se at 2.52 to 2.59 Å, where W had 6 Se at 2.53 Å. At a charge of −3, it has 6 Se at 2.53 to 2.57 Å, where W had 6 Se at 2.53 Å.", "At a charge of 0 the defect can capture an electron from the conduction-band bottom, which frees 0.94 eV. The atoms then move, by 1.4 amu^½ Å in mass-weighted distance, and give 0.08 eV to phonons, so the emission peaks at 0.86 eV. They relax too little within the cell for the phonons' energy to be told from noise, but by a classical estimate the band is 0.15 eV wide at half its height at 300 K. As it came, that energy is 19 meV, for a Huang–Rhys factor of 4.1, which is only for information. The two states' parabolas cross 2.4 eV up, which is the classical barrier to capture without light. Any error in HSE06's gap passes into these energies. With so little relaxation the barrier can't be told from noise either. In our tests of an earlier version of this method in GaN, emission peaks were 0.15 to 0.9 eV too low, or 4 to 26% of its gap.", "Each layer's mean position in its plane was held, since in a supercell one defect can make whole layers slide, as it couldn't in a large crystal. The spin isn't settled, since in the first supercell, with no unpaired electrons the charge of −1 lies only about 0.06 eV higher than with two. That near the conduction-band bottom, and at so high a charge, (−2/−3) may not lie in the gap at all, given the error of the correction for the cell's size.", "These further numbers aren't settled. At a charge of −2 the search for a trapped hole found one that is bound by 1.18 eV, but only 21% of it lies on its leading atom. The distortion that traps the hole costs 0.08 eV, so that its light would peak at 0.24 eV.", "The chemical potentials rest on energies at 0 K in r²SCAN+rVV10, by our DFT code, of the elements, the host and any competing phases, each relaxed within its symmetry and searched for lower magnetic states in small cells. Those phases were picked from lists of known and predicted crystals by earlier calculations and learned potentials' estimates, so one may have been missed. Unmeasured cells that seem to be only the host with a little of the guest weren't counted."], "on HSE06": ["Our DFT code then relaxed the perfect cell and seven of the defect's structures in HSE06, on the same lattice but without dispersion forces. The perfect cell's atoms moved by up to 0.01 Å, which gained 0.03 eV, and the defect's structures were given the same moves beforehand. The valence-band top and the gap of 1.51 eV are HSE06's by our DFT code for the crystal's own cell, whose atoms were relaxed likewise, but on a k-mesh and with its symmetry kept. That widened the gap by 0.01 eV.", "At each structure's end our DFT code searched for a lower electronic state, with the net spin free. The atoms were held in that search, so it can miss a state that is lower only once they have moved. For the states that count it found none more than 0.03 eV lower.", "With r²SCAN+rVV10, VASP also relaxed the states that are stable or nearly so in a larger supercell, of 114 atoms whose images lie 14.4 Å apart, and corrected them likewise. That changed their energies by +0.45 eV at +1, +0.09 eV at 0, +0.08 eV at −1, −0.03 eV at −2 and −0.21 eV at −3. In that cell they and the perfect crystal were last relaxed with four k-points in place of one, which by itself changed their energies by up to 0.03 eV. HSE06 wasn't run in that cell, and its energies at those charges are given the same changes. A still larger cell might move a level by up to as much again, either way. Any other charge takes the change of the nearest one that was repeated.", "As the Fermi level rises through the gap, the defect's charge goes from 0 to −1, then −2, then −3. (0/−1) lies 0.50 eV above the valence-band top and 1.02 eV below the conduction-band bottom. (−1/−2) lies 0.90 eV above the valence-band top and 0.62 eV below the conduction-band bottom. (−2/−3) lies 1.28 eV above the valence-band top and 0.23 eV below the conduction-band bottom. No positive state was found to be stable in the gap (though the crossing (+1/0) lies only 0.21 eV inside the valence band).", "Counting from the valence-band top, the study from r²SCAN+rVV10's energies, in HSE06's gap of 1.50 eV on r²SCAN's structure, has (0/−1) at 0.56 eV; (−1/−2) at 0.96 eV; (−2/−3) at 1.31 eV.", "At a charge of −1, with two unpaired electrons and 65% of the atoms' spin on five W, it has 6 Se at 2.54 to 2.58 Å, where W had 6 Se at 2.52 Å. At a charge of 0, with one unpaired electron and 57% of the atoms' spin on three W, it has 6 Se at 2.54 to 2.60 Å, where W had 6 Se at 2.52 Å. At a charge of −2, with one unpaired electron and 52% of the atoms' spin on two W, it has 6 Se at 2.51 to 2.59 Å, where W had 6 Se at 2.52 Å. At a charge of −3, it has 6 Se at 2.52 to 2.55 Å, where W had 6 Se at 2.52 Å.", "The defect's own relaxation in HSE06 gained 0.01 eV at +1, 0.01 eV at 0, 0.00 eV at −1, 0.01 eV at −2 and 0.01 eV at −3.", "At a charge of 0 the defect can capture an electron from the conduction-band bottom, which frees 1.02 eV. The atoms then move, by 1.5 amu^½ Å in mass-weighted distance, and give 0.07 eV to phonons, so the emission peaks at 0.94 eV. They relax too little within the cell for the phonons' energy to be told from noise, but by a classical estimate the band is 0.14 eV wide at half its height at 300 K. As it came, that energy is 18 meV, for a Huang–Rhys factor of 4.0, which is only for information. The two states' parabolas cross 3.1 eV up, which is the classical barrier to capture without light. Any error in HSE06's gap passes into these energies. With so little relaxation the barrier can't be told from noise either. This hybrid's light, as it's calculated here, wasn't checked against measurement.", "Each layer's mean position in its plane was held, since in a supercell one defect can make whole layers slide, as it couldn't in a large crystal. That near the conduction-band bottom, and at so high a charge, (−2/−3) may not lie in the gap at all, given the error of the correction for the cell's size."], "on DD-RSH-CAM": ["Our DFT code then relaxed the perfect cell and seven of the defect's structures in DD-RSH-CAM, on the same lattice but without dispersion forces. The perfect cell's atoms moved by up to 0.01 Å, which gained 0.02 eV, and the defect's structures were given the same moves beforehand. The valence-band top and the gap of 1.51 eV are DD-RSH-CAM's by our DFT code for the crystal's own cell, whose atoms were relaxed likewise, but on a k-mesh and with its symmetry kept. That widened the gap by 0.01 eV. DD-RSH-CAM's share of exact exchange falls from 100% at short range to 8% at long range, which is the inverse of the crystal's electronic permittivity, and is half way between at 0.4 Å. Where a band edge is made of d levels whose shell isn't full, DD-RSH-CAM's gap can be far too wide: by 1 to 3 eV in the monoxides from MnO to NiO (Liu et al., 2020, J. Phys.: Condens. Matter 32, 015502). In our tests it is 0.7 eV too wide in TiO₂, whose shell is empty, and in LiCoO₂, whose cobalt has no moment, it is 6.5 eV where HSE06 gives 4.2.", "At each structure's end our DFT code searched for a lower electronic state, with the net spin free. The atoms were held in that search, so it can miss a state that is lower only once they have moved. For the states that count it found none more than 0.03 eV lower.", "With r²SCAN+rVV10, VASP also relaxed the states that are stable or nearly so in a larger supercell, of 114 atoms whose images lie 14.4 Å apart, and corrected them likewise. That changed their energies by +0.45 eV at +1, +0.09 eV at 0, +0.08 eV at −1, −0.03 eV at −2 and −0.21 eV at −3. In that cell they and the perfect crystal were last relaxed with four k-points in place of one, which by itself changed their energies by up to 0.03 eV. DD-RSH-CAM wasn't run in that cell, and its energies at those charges are given the same changes. A still larger cell might move a level by up to as much again, either way. Any other charge takes the change of the nearest one that was repeated.", "As the Fermi level rises through the gap, the defect's charge goes from 0 to −1, then −2, then −3. (0/−1) lies 0.52 eV above the valence-band top and 0.99 eV below the conduction-band bottom. (−1/−2) lies 0.92 eV above the valence-band top and 0.59 eV below the conduction-band bottom. (−2/−3) lies 1.29 eV above the valence-band top and 0.22 eV below the conduction-band bottom. No positive state was found to be stable in the gap (though the crossing (+1/0) lies only 0.19 eV inside the valence band).", "Counting from the valence-band top, the study from r²SCAN+rVV10's energies, in HSE06's gap of 1.5 eV, has (0/−1) at 0.56 eV; (−1/−2) at 0.96 eV; (−2/−3) at 1.31 eV. That puts (0/−1) 0.94 eV, (−1/−2) 0.55 eV and (−2/−3) 0.19 eV below HSE06's conduction-band bottom.", "At a charge of −1, with two unpaired electrons and 66% of the atoms' spin on five W, it has 6 Se at 2.54 to 2.58 Å, where W had 6 Se at 2.52 Å. At a charge of 0, with one unpaired electron and 58% of the atoms' spin on three W, it has 6 Se at 2.55 to 2.60 Å, where W had 6 Se at 2.52 Å. At a charge of −2, with one unpaired electron and 51% of the atoms' spin on two W, it has 6 Se at 2.52 to 2.59 Å, where W had 6 Se at 2.52 Å. At a charge of −3, it has 6 Se at 2.53 to 2.56 Å, where W had 6 Se at 2.52 Å.", "The defect's own relaxation in DD-RSH-CAM gained 0.01 eV at +1, 0.00 eV at 0, 0.00 eV at −1, 0.01 eV at −2 and 0.01 eV at −3.", "At a charge of 0 the defect can capture an electron from the conduction-band bottom, which frees 0.99 eV. The atoms then move, by 1.5 amu^½ Å in mass-weighted distance, and give 0.07 eV to phonons, so the emission peaks at 0.92 eV. They relax too little within the cell for the phonons' energy to be told from noise, but by a classical estimate the band is 0.14 eV wide at half its height at 300 K. As it came, that energy is 18 meV, for a Huang–Rhys factor of 4.0, which is only for information. The two states' parabolas cross 2.9 eV up, which is the classical barrier to capture without light. Any error in DD-RSH-CAM's gap passes into these energies. With so little relaxation the barrier can't be told from noise either. This hybrid's light, as it's calculated here, wasn't checked against measurement.", "Each layer's mean position in its plane was held, since in a supercell one defect can make whole layers slide, as it couldn't in a large crystal. That near the conduction-band bottom, and at so high a charge, (−2/−3) may not lie in the gap at all, given the error of the correction for the cell's size."]}, "run_times": ["HSE06 single point, with a search for lower states, in our DFT code, 2 runs (54 atoms): 357 to 694 s each on 8 vCPUs (AMD EPYC).", "HSE06 relaxation, with a search for lower states, in our DFT code, 8 runs (54 atoms): 189 to 2,097 s each on 8 vCPUs (AMD EPYC, Intel Xeon).", "HSE06 band edges of the host in our DFT code (6 atoms): 7 s on 16 vCPUs (AMD EPYC).", "HSE06 relaxation of the host's own cell in our DFT code (6 atoms): 26 s on 8 vCPUs (Intel Xeon).", "HSE06 band edges of the host in our DFT code (6 atoms): 41 s on 8 vCPUs (Intel Xeon).", "DD-RSH-CAM single point, with a search for lower states, in our DFT code, 2 runs (54 atoms): 398 to 830 s each on 8 vCPUs (AMD EPYC).", "DD-RSH-CAM relaxation, with a search for lower states, in our DFT code, 8 runs (54 atoms): 185 to 4,070 s each on 8 vCPUs (AMD EPYC, Intel Xeon).", "DD-RSH-CAM band edges of the host in our DFT code (6 atoms): 7 s on 16 vCPUs (AMD EPYC).", "DD-RSH-CAM relaxation of the host's own cell in our DFT code (6 atoms): 17 s on 8 vCPUs (Intel Xeon).", "DD-RSH-CAM band edges of the host in our DFT code (6 atoms): 17 s on 8 vCPUs (AMD EPYC).", "HSE06 single point of a reference in our DFT code, 2 runs (1 to 4 atoms): 14 to 31 s each on 8 vCPUs (AMD EPYC).", "r²SCAN+rVV10 single point, with a search for lower states, in our DFT code, 5 runs (54 atoms): 89 to 137 s each on 8 vCPUs (AMD EPYC).", "r²SCAN+rVV10 single point of a reference in our DFT code, 2 runs (1 to 4 atoms): 3 to 4 s each on 8 vCPUs (AMD EPYC).", "G₀W₀ of the host in our DFT code (6 atoms): 12 s on 16 vCPUs (AMD EPYC).", "G₀W₀ of a doped supercell in our DFT code (54 atoms): 101 s on 16 vCPUs (AMD EPYC)."]}